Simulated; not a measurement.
{"formula": "Cu2HgGeTe3S", "space_group": "Cm", "property": "optical response and colour of a metal", "method": {"name": "r²SCAN+rVV10", "program": "dft", "known_error": "In our tests on 21 metals, its reflectance near 633 nm missed the measured one by 4 percentage points in the median, but by 19 to 28 in copper, TiN and AuAl₂, and in an earlier test by 38 in VN."}, "notes": ["The spectrum is that of independent particles, without local fields or spin–orbit coupling. The free electrons' damping isn't calculated, but taken as 0.1 eV. The transitions between bands are smeared by 0.1 eV, and their lifetimes, which would smooth peaks and dips, are left out.", "A reflectance is a flat surface's at normal incidence, and the colour is that of its mirror reflection in daylight. They and ε are means over polarisations. The film is free-standing and has that mean ε, and the sunlight is AM1.5G. The sphere is far smaller than the wavelength, and a value for a range is a mean over photon energy. The dip is the lowest clear local minimum from 390 to 750 nm, and its place is only rough.", "r²SCAN+rVV10 puts the filled d bands of Cu too high, so any transitions from them begin too low, in a true metal by some tenths of an eV.", "The remaining notes are on the crystal's structure and ground state.", "r²SCAN+rVV10 puts Cu's and Ag's filled d levels too high, so such a compound's gap is typically 0.6 to 1.1 eV too narrow, and can close."], "values": {"unscreened_plasma_energy_of_free_electrons_eV": null, "polarisation_of_plasmon_and_onset": "none, as they are those of the mean ε", "lowest_plasmon_eV": null, "interband_onset_eV": null, "reflectance_percent": {"450 nm": 33, "550 nm": 32, "633 nm": 33, "650 nm": 34}, "permittivity_at_633_nm": {"ε1": 8.6, "ε2": 8.0}, "dip_in_reflectance": {"wavelength_nm": 550, "reflectance_percent": 32}, "interband_ε2": {"0.5 eV": 4.1, "0.75 eV": 4.5, "1 eV": 5.9, "1.25 eV": 9.4, "1.5 eV": 11, "2 eV": 7.8, "3 eV": 9.9, "5 eV": 9.0}, "colour_CIELAB": {"L*": 64, "a*": 1, "b*": -2, "C*": 2}, "sunlight_absorbed_by_an_opaque_piece_percent": 64, "daylight_through_a_10_nm_film_percent": 46, "width_of_hyperbolic_range_eV": 0.0, "absorption_of_a_small_sphere_in_water_um2_per_um3": {"400 to 700 nm": 9.4, "700 to 1350 nm": 3.9}, "mean_interband_ε2_from_800_to_2500_nm": 7.2}, "structure": {"cell": {"a": 8.453, "b": 8.495, "c": 7.092, "beta": 125.67}, "sites": [["Cu", "4b", 0, 0.2237, 0], ["Hg", "2a", 0.4859, 0, 0.4676], ["Ge", "2a", 0.0084, 0, 0.462], ["Te", "2a", 0.6251, 0, 0.1884], ["Te", "4b", 0.1319, 0.2347, 0.7537], ["S", "2a", 0.0987, 0, 0.2137]], "relaxed_in": "r²SCAN+rVV10", "starting_structure": "a calculated one from the Open Quantum Materials Database"}, "ground_state": {"method": "r²SCAN+rVV10", "program": "dft", "energy_above_hull_meV_per_atom": 36, "magnetic_order": "none"}, "notes_on_the_results": {"notes": ["In this method it is a semimetal, whose few free carriers depend on how the Fermi level is smeared. Their plasma energy comes out about 0.4 eV (0.5 nearly perpendicular to the bc plane, 0.4 along b and 0.3 at 6° from c), which is too rough to count as a value, and the plasmon gets none either.", "Up to 8 eV, the mean ε₂ of the transitions between bands has local peaks of 12 at 1.5 eV and 12 at 3.3 eV. It is already over 1 at 0.3 eV, the lowest energy that is looked at, so no onset is given.", "At 633 nm, depending on the polarisation, the reflectance runs from 30 to 36%, a contrast of 6 points.", "The absorption of a small sphere of it in water has no strong, clear peak between 0.5 and 5 eV, but rises to 47 μm² per μm³ by 5 eV. The sphere's plasmon needs ε₁ near −3.5 and a small ε₂.", "From 5.14 eV to 6.42 eV, ε₁ is negative for one polarisation and positive for another, and that is the widest of several such stretches. But to count as hyperbolic it has to be larger in size than ε₂ in both, and no such range is 0.05 eV wide. Within that stretch it comes nearest at 5.36 eV, where ε is −0.99 + 7.7i along b and 1.4 + 6.9i at 20° from c."]}, "run_times": {"this_property": ["r²SCAN+rVV10 single point with independent-particle optics (8 atoms, 288 k-points, 58 empty bands): 11 min on 16 vCPUs (AMD EPYC)."]}}